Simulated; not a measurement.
{"material": "amorphous SiO₂/largely crystalline HfO₂ with an oxide layer of 75% Mg and 25% Y", "family": "dipole layers between amorphous silica and largely crystalline hafnia", "design": {"dopant": "Mg", "codopant": "Y", "share": 25}, "added_cations_1e14_per_cm2": {"Mg": 5.44, "Y": 1.81}, "method": "Learned potentials made this structure. NEP89 quenched the two films, and PET-MAD relaxed them, and then, with every mass set to 25 u, melted the middle of the stack at 5000 K, held it at 3200 K for 4.5 ps, cooled it to 1400 K in 9 ps and then to 100 K, and relaxed it. r²SCAN at 500 eV (PAW, Γ point, dipole correction) then relaxed it for up to 12 steps, towards 0.12 eV/Å. Atoms tagged 0 stayed where the potentials put them, and those tagged 2 moved as one body. The undoped stacks' and crystalline oxides' values were calculated beforehand in the DFT code, with the same PAW files. A threshold shift is the vacuum step of a blank, which is the same stack with a layer of HfO₂, less this stack's.", "check_against_measurements": "This method missed its check: for six elements, differences between mean shifts were 0.32 V off, where 0.25 was allowed and predicting no change gives 0.44. That supports a large change's direction, and not its size. The other quantities are unchecked. Measured with Y alone, in other stacks: −0.14 V for 0.1 nm of its oxide, and −0.22 V for 0.7 nm (Zheng et al., IEEE Transactions on Electron Devices, 2022).", "limits": "There is no silicon channel, gate metal or fixed charge, and the layer was put at the interface by hand. The potentials have no explicit long-range electrostatics. PET-MAD's energies favour large dipoles more than r²SCAN's do, so it probably exaggerates differences between layers. The slab's free faces can set its gap. The melt's height is fixed by an assumed volume for each oxide, which the added thickness mostly repeats.", "note": "This is one small glass. Its step scatters from glass to glass by 0.6 to 1.2 V, depending on the layer, so only the mean of many is a prediction. A state's shares are as the DFT code divides it among the atoms, and another division would give other shares.", "zero_of_the_shifts": "The blank only adds HfO₂ to HfO₂, which should shift nothing, yet its vacuum step lies 0.26 ± 0.05 V from that of the stack with no layer, for an unknown cause. So the zero of these shifts is unsure by about that much, and those from the blank were mostly more negative than the measured ones.", "threshold_shift_of_all_cells_V": {"mean": -0.3, "standard_error": 0.068, "cells": 128, "mean_from_the_stack_with_no_layer": -0.035}, "r2SCAN": {"vacuum_step_hafnia_less_silica_eV": -0.04, "slab_gap_eV": 3.62, "highest_filled_state_shares": {"O": 0.96, "Si": 0.0, "Hf": 0.04, "Mg": 0.0, "Y": 0.0}, "lowest_empty_state_shares": {"O": 0.61, "Si": 0.11, "Hf": 0.08, "Mg": 0.13, "Y": 0.06}, "threshold_shift_V": -1.311, "largest_force_left_eV_per_angstrom": 0.173, "dopants": {"Mg": {"effective_coordination_number": 4.33, "oxygen_bond_angstrom": 2.051, "share_of_its_oxygens_on_Si": 0.62, "share_of_its_oxygens_on_Hf": 0.62}, "Y": {"effective_coordination_number": 5.91, "oxygen_bond_angstrom": 2.318, "share_of_its_oxygens_on_Si": 0.67, "share_of_its_oxygens_on_Hf": 0.58}}, "Si_O_Si_bridges": 39, "oxygens_on_one_Si": 18, "O_O_bonds": 0}, "structure_from_the_learned_potentials": {"cell_angstrom": [10.5, 10.5, 28.0], "elements": "O O O O Si O O Si O Si O Si O O O O O Si Si O O Si Si Si O Si O O O Si O O O Si Si O O O Si O Si O O Si O Si O O Si O O O O O Si O O O O O O Si O Si Si O O O Si O O Si O O Hf O O O O O Hf O Hf Hf O O O Hf Hf O Hf Hf O O Hf Hf O O O O O O O O O Hf O O Hf Hf O O O O O O O Hf O O O Hf Hf Hf O Hf Hf O O O Hf O O O Hf O O O Hf O Hf O Hf O Mg Mg O O O O O Mg O O O Y Y Mg O Mg Mg", "tags": "11101010110011101010101001111111010100000111000000000001100111001111000111221212221211212222211111112212122121221211212111211122221221122111212211111111111111111", "positions_angstrom": [[1.892, 6.914, 9.562], [7.655, 8.086, 9.704], [1.849, 3.103, 11.583], [5.884, 2.443, 5.405], [0.314, 3.037, 10.974], [0.564, 1.267, 5.32], [7.04, 1.593, 12.222], [8.22, 1.629, 8.205], [8.813, 5.934, 9.16], [3.173, 6.004, 10.04], [4.979, 0.571, 7.17], [3.121, 4.092, 7.588], [7.35, 7.84, 12.568], [3.239, 0.807, 12.013], [9.961, 9.115, 16.612], [8.508, 2.124, 5.165], [8.139, 9.914, 11.387], [9.2, 8.319, 5.782], [1.702, 8.457, 8.904], [8.0, 7.351, 5.176], [5.924, 0.534, 10.014], [5.835, 0.018, 8.423], [8.172, 8.241, 11.225], [1.862, 1.843, 8.682], [3.276, 1.653, 5.536], [4.429, 8.048, 8.801], [8.242, 1.764, 9.821], [3.343, 4.783, 9.038], [10.486, 4.652, 10.659], [1.085, 6.896, 14.91], [8.045, 5.041, 11.728], [0.822, 9.066, 10.084], [7.012, 6.582, 7.453], [9.169, 5.6, 10.713], [3.934, 6.487, 6.074], [3.215, 9.08, 9.053], [9.583, 1.3, 7.402], [5.411, 6.386, 5.38], [4.66, 1.943, 6.354], [0.157, 7.94, 5.133], [6.974, 6.236, 5.852], [9.772, 2.482, 11.976], [3.172, 1.82, 9.647], [7.354, 0.832, 10.84], [1.915, 0.639, 7.59], [9.534, 1.0, 5.798], [1.792, 3.168, 7.72], [2.84, 7.321, 5.215], [8.152, 7.243, 8.413], [7.395, 0.229, 8.017], [2.162, 9.77, 5.329], [4.149, 7.168, 7.516], [7.429, 4.682, 5.533], [3.195, 5.057, 6.3], [1.643, 8.293, 5.712], [4.827, 0.152, 13.88], [4.501, 6.976, 10.026], [9.048, 9.944, 5.531], [7.467, 2.858, 7.447], [9.53, 7.206, 11.3], [4.454, 3.12, 14.5], [3.329, 10.312, 13.296], [4.41, 3.12, 7.444], [1.981, 0.748, 5.945], [5.93, 3.442, 15.233], [0.575, 2.071, 9.653], [5.69, 8.933, 8.473], [2.764, 5.742, 11.565], [7.337, 3.072, 5.839], [9.196, 7.953, 7.385], [1.437, 8.235, 7.309], [3.155, 2.224, 11.216], [3.124, 8.748, 12.974], [8.945, 6.555, 18.014], [2.218, 0.541, 22.439], [0.466, 6.94, 22.864], [1.723, 3.182, 16.943], [2.221, 9.788, 20.855], [3.6, 5.524, 18.395], [5.719, 9.795, 20.852], [9.217, 0.542, 22.437], [5.718, 7.268, 21.052], [0.212, 1.679, 17.874], [5.718, 0.545, 22.436], [0.438, 8.063, 13.906], [0.408, 3.144, 19.288], [5.718, 2.018, 21.046], [5.636, 4.674, 18.556], [7.469, 8.382, 21.335], [7.469, 4.5, 22.808], [5.718, 5.795, 22.44], [0.47, 3.128, 21.337], [3.969, 4.499, 22.812], [7.47, 3.901, 19.092], [0.177, 3.74, 15.42], [9.322, 4.764, 18.697], [5.48, 10.437, 17.951], [1.848, 7.791, 16.053], [1.821, 0.574, 18.304], [6.113, 6.454, 18.124], [0.468, 4.498, 22.809], [9.219, 7.263, 21.043], [0.858, 5.592, 18.51], [7.471, 6.942, 22.862], [3.884, 1.245, 16.587], [7.469, 3.132, 21.335], [2.218, 7.261, 21.049], [0.322, 1.324, 15.858], [3.967, 8.38, 21.339], [9.245, 8.444, 18.334], [7.469, 9.75, 22.81], [0.467, 9.747, 22.806], [7.407, 8.654, 19.119], [2.218, 2.011, 21.048], [6.564, 1.92, 15.469], [4.92, 8.538, 16.137], [3.966, 6.94, 22.867], [5.63, 8.344, 18.209], [9.219, 2.014, 21.048], [4.813, 5.951, 13.661], [9.603, 3.524, 17.144], [2.206, 4.164, 18.66], [3.968, 3.131, 21.337], [5.434, 0.013, 15.903], [3.906, 8.448, 19.135], [3.348, 4.632, 13.26], [2.218, 5.791, 22.441], [5.718, 4.546, 20.854], [3.968, 1.691, 22.863], [3.97, 9.749, 22.812], [3.738, 0.914, 18.504], [7.467, 1.692, 22.861], [9.216, 9.791, 20.852], [8.919, 0.882, 17.611], [8.577, 1.163, 15.656], [9.219, 4.54, 20.851], [0.468, 1.689, 22.867], [0.48, 8.364, 19.224], [0.518, 9.807, 15.132], [1.871, 3.618, 14.29], [9.218, 5.794, 22.435], [6.794, 4.105, 14.025], [0.469, 8.377, 21.334], [2.22, 4.54, 20.856], [3.934, 7.5, 14.566], [7.824, 9.569, 13.546], [2.274, 0.281, 14.437], [5.704, 4.108, 16.656], [9.461, 10.441, 14.148], [0.053, 5.734, 15.294], [3.964, 2.872, 19.099], [2.693, 2.176, 15.392], [2.306, 6.302, 14.024], [9.108, 2.856, 14.606], [7.287, 10.033, 15.357], [1.375, 7.731, 11.823], [2.157, 7.367, 18.303], [5.34, 1.96, 13.048], [4.303, 3.176, 11.855], [6.692, 5.857, 13.025], [8.246, 3.219, 12.838]]}, "structure_after_r2SCAN": {"cell_angstrom": [10.5, 10.5, 28.0], "elements": "O O O O Si O O Si O Si O Si O O O O O Si Si O O Si Si Si O Si O O O Si O O O Si Si O O O Si O Si O O Si O Si O O Si O O O O O Si O O O O O O Si O Si Si O O O Si O O Si O O Hf O O O O O Hf O Hf Hf O O O Hf Hf O Hf Hf O O Hf Hf O O O O O O O O O Hf O O Hf Hf O O O O O O O Hf O O O Hf Hf Hf O Hf Hf O O O Hf O O O Hf O O O Hf O Hf O Hf O Mg Mg O O O O O Mg O O O Y Y Mg O Mg Mg", "tags": "11101010110011101010101001111111010100000111000000000001100111001111000111221212221211212222211111112212122121221211212111211122221221122111212211111111111111111", "positions_angstrom": [[1.944, 6.932, 9.511], [7.629, 8.072, 9.702], [1.834, 3.147, 11.559], [5.884, 2.443, 5.405], [0.294, 3.07, 10.969], [0.564, 1.267, 5.32], [7.006, 1.592, 12.202], [8.22, 1.629, 8.205], [8.839, 5.949, 9.145], [3.226, 6.03, 9.978], [4.979, 0.571, 7.17], [3.121, 4.092, 7.588], [7.232, 7.892, 12.538], [3.075, 0.765, 11.885], [10.171, 9.152, 16.421], [8.508, 2.124, 5.165], [8.107, 9.93, 11.361], [9.2, 8.319, 5.782], [1.719, 8.479, 8.894], [8.0, 7.351, 5.176], [5.904, 0.523, 10.005], [5.835, 0.018, 8.423], [8.124, 8.26, 11.229], [1.862, 1.843, 8.682], [3.276, 1.653, 5.536], [4.45, 8.072, 8.777], [8.216, 1.783, 9.815], [3.39, 4.79, 9.01], [10.46, 4.692, 10.686], [0.959, 7.01, 14.765], [7.963, 5.102, 11.674], [0.82, 9.072, 10.054], [7.012, 6.582, 7.453], [9.143, 5.644, 10.715], [3.934, 6.487, 6.074], [3.238, 9.104, 9.029], [9.583, 1.3, 7.402], [5.411, 6.386, 5.38], [4.66, 1.943, 6.354], [0.157, 7.94, 5.133], [6.974, 6.236, 5.852], [9.736, 2.516, 11.955], [3.182, 1.865, 9.613], [7.331, 0.838, 10.824], [1.915, 0.639, 7.59], [9.534, 1.0, 5.798], [1.792, 3.168, 7.72], [2.84, 7.321, 5.215], [8.152, 7.243, 8.413], [7.395, 0.229, 8.017], [2.162, 9.77, 5.329], [4.149, 7.168, 7.516], [7.429, 4.682, 5.533], [3.195, 5.057, 6.3], [1.643, 8.293, 5.712], [4.752, 0.315, 13.787], [4.555, 7.002, 9.996], [9.048, 9.944, 5.531], [7.467, 2.858, 7.447], [9.481, 7.237, 11.318], [4.236, 3.24, 14.508], [3.27, 10.387, 13.231], [4.41, 3.12, 7.444], [1.981, 0.748, 5.945], [5.726, 3.617, 15.147], [0.572, 2.092, 9.65], [5.713, 8.935, 8.417], [2.831, 5.735, 11.475], [7.337, 3.072, 5.839], [9.196, 7.953, 7.385], [1.437, 8.235, 7.309], [3.124, 2.226, 11.194], [3.11, 8.803, 12.989], [8.813, 6.879, 17.869], [2.054, 0.908, 22.27], [0.302, 7.307, 22.694], [1.53, 3.409, 16.822], [2.058, 10.155, 20.686], [3.456, 5.799, 18.27], [5.555, 10.162, 20.683], [9.053, 0.91, 22.268], [5.555, 7.636, 20.883], [0.076, 1.903, 17.784], [5.554, 0.912, 22.267], [0.386, 8.27, 13.826], [0.245, 3.444, 19.129], [5.554, 2.386, 20.877], [5.482, 4.97, 18.416], [7.305, 8.749, 21.166], [7.305, 4.867, 22.64], [5.554, 6.162, 22.271], [0.306, 3.495, 21.168], [3.806, 4.866, 22.643], [7.312, 4.195, 18.946], [-0.014, 3.92, 15.319], [9.163, 5.066, 18.524], [5.399, 10.707, 17.875], [2.014, 7.603, 15.854], [1.69, 0.882, 18.218], [5.986, 6.734, 18.006], [0.304, 4.865, 22.64], [9.055, 7.63, 20.874], [0.706, 5.858, 18.32], [7.308, 7.309, 22.693], [3.693, 1.385, 16.544], [7.305, 3.499, 21.166], [2.054, 7.628, 20.88], [0.164, 1.548, 15.735], [3.803, 8.747, 21.17], [9.126, 8.803, 18.122], [7.305, 10.117, 22.641], [0.303, 10.114, 22.637], [7.295, 8.945, 18.975], [2.054, 2.378, 20.879], [6.376, 2.106, 15.425], [4.778, 8.75, 16.12], [3.802, 7.308, 22.698], [5.493, 8.616, 18.177], [9.056, 2.381, 20.879], [4.603, 6.021, 13.723], [9.378, 3.666, 17.037], [2.055, 4.435, 18.508], [3.804, 3.498, 21.168], [5.26, 0.201, 15.864], [3.698, 8.84, 18.982], [3.178, 4.672, 13.206], [2.054, 6.158, 22.272], [5.554, 4.914, 20.685], [3.804, 2.058, 22.694], [3.806, 10.116, 22.643], [3.619, 1.111, 18.481], [7.303, 2.059, 22.692], [9.052, 10.158, 20.683], [8.887, 0.832, 17.5], [8.393, 1.369, 15.597], [9.055, 4.908, 20.682], [0.304, 2.056, 22.698], [0.311, 8.679, 19.061], [0.344, 10.081, 14.89], [1.671, 3.732, 14.202], [9.054, 6.161, 22.266], [6.515, 4.077, 13.784], [0.305, 8.744, 21.165], [2.057, 4.907, 20.687], [3.771, 7.581, 14.66], [7.582, 9.704, 13.511], [2.188, 0.398, 14.338], [5.624, 4.426, 16.495], [9.199, 10.666, 14.062], [-0.129, 5.918, 15.208], [3.804, 3.132, 18.938], [2.502, 2.316, 15.347], [1.948, 6.338, 13.659], [8.896, 3.053, 14.515], [7.139, 10.207, 15.359], [1.415, 7.717, 11.82], [1.988, 7.648, 18.143], [5.38, 2.14, 13.083], [4.263, 3.162, 11.847], [6.476, 5.923, 12.938], [8.156, 3.292, 12.712]]}, "run_times": ["melt and quench of 2 cells with the learned potential PET-MAD, 64 runs (161 atoms): 2,203 to 5,291 s each on 4 vCPUs (AMD EPYC, Intel Xeon).", "r²SCAN relaxation, 128 runs (161 atoms): 107 to 1,640 s each on 16 vCPUs (AMD EPYC, Intel Xeon).", "HSE06 single point, 4 runs (161 atoms): 355 to 599 s each on 16 vCPUs (AMD EPYC)."]}